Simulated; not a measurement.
{"formula": "CaRhPd2Ga4", "space_group": "R-3m", "property": "optical response and colour of a metal", "method": {"name": "r²SCAN", "program": "dft", "known_error": "In our tests on 21 metals, its reflectance near 633 nm missed the measured one by 4 percentage points in the median, but by 19 to 28 in copper, TiN and AuAl₂, and in an earlier test by 38 in VN."}, "notes": ["The spectrum is that of independent particles, without local fields or spin–orbit coupling. The free electrons' damping isn't calculated, but taken as 0.1 eV. The transitions between bands are smeared by 0.1 eV, and their lifetimes, which would smooth peaks and dips, are left out.", "A reflectance is a flat surface's at normal incidence, and the colour is that of its mirror reflection in daylight. They and ε are means over polarisations. The film is free-standing and has that mean ε, and the sunlight is AM1.5G. The sphere is far smaller than the wavelength, and a value for a range is a mean over photon energy.", "The lowest plasmon is taken as the first energy at which ε₁ rises through zero with an ε₂ under 2, or under 5 if that zero is sharp. The strongest peak of energy loss can lie far higher. Over 8 eV ε₁ often grazes zero, so the plasmon can be many eV wide, and another zero could have counted. Its energy hasn't been tested against measurement."], "structure": {"cell": {"a": 4.221, "c": 27.218}, "sites": [["Ca", "3a", 0, 0, 0], ["Rh", "3b", 0, 0, 0.5], ["Pd", "6c", 0, 0, 0.233], ["Ga", "6c", 0, 0, 0.134], ["Ga", "6c", 0, 0, 0.4034]], "relaxed_in": "r²SCAN", "starting_structure": "a calculated one from the Alexandria database"}, "values": {"unscreened_plasma_energy_of_free_electrons_eV": 4.97, "least_unscreened_plasma_energy_over_polarisations_eV": 3.06, "polarisation_of_plasmon_and_onset": "across c", "lowest_plasmon_eV": 13.98, "interband_onset_eV": null, "reflectance_percent": {"450 nm": 40, "550 nm": 55, "633 nm": 56, "650 nm": 56}, "permittivity_at_633_nm": {"ε1": -3.2, "ε2": 12}, "interband_ε2": {"0.5 eV": 46, "0.75 eV": 32, "1 eV": 23, "1.25 eV": 21, "1.5 eV": 19, "2 eV": 11, "3 eV": 9.1, "5 eV": 7.0}, "plasmonic_quality_−ε1/ε2_at_633_nm": 0.27, "colour_CIELAB": {"L*": 78, "a*": -3, "b*": 14, "C*": 14}, "sunlight_absorbed_by_an_opaque_piece_percent": 42, "daylight_through_a_10_nm_film_percent": 36, "width_of_hyperbolic_range_eV": 0.0, "absorption_of_a_small_sphere_in_water_um2_per_um3": {"400 to 700 nm": 23, "700 to 1350 nm": 6.3}, "mean_interband_ε2_from_800_to_2500_nm": 27}, "ground_state": {"method": "r²SCAN", "program": "dft", "energy_above_hull_meV_per_atom": 89, "magnetic_order": "none"}, "notes_on_the_results": {"notes": ["The free electrons' plasma energy is 4.97 eV (5.7 across c and 3.1 along c). The plasmon is given for light polarised across c, where the crystal conducts best. That polarisation's ε₁ first rises through zero at 2.82 eV, but with an ε₂ of 7.8 that is too damped to count as a plasmon. The lowest zero that is sharp, or has little loss, is the plasmon at 13.98 eV.", "Up to 8 eV, the mean ε₂ of the transitions between bands has a local peak of 6.8 at 7.5 eV. For light polarised across c, the ε₂ of the transitions between bands is already over 1 at 0.3 eV, the lowest energy that is looked at, so no onset is given. A clear window, in which it stays under 1 just above the plasmon, is looked for only where the plasmon lies under 5 eV.", "At 633 nm, by axis, ε is −9.3 + 12i across c and 9.0 + 11i along c. Depending on the polarisation, it reflects 65% across c and 38% along c, a contrast of 27 points.", "The absorption of a small sphere of it in water has no strong, clear peak between 0.5 and 5 eV, but rises to 62 μm² per μm³ by 5 eV. The sphere's plasmon needs ε₁ near −3.5 and a small ε₂.", "From 4.23 eV to 5.98 eV, ε₁ is negative for one polarisation and positive for another, and that is the widest of several such stretches. But to count as hyperbolic it has to be larger in size than ε₂ in both, and no such range is 0.05 eV wide. Within that stretch it comes nearest at 5.04 eV, where ε is −0.64 + 6.2i across c and 1.5 + 8.1i along c."]}, "run_times": {"this_property": ["r²SCAN single point with independent-particle optics (8 atoms, 400 k-points, 121 bands, k·p interpolation between the k-points): 46 s on 4 vCPUs (AMD EPYC)."]}}